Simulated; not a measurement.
{"formula": "Cs2HgPb", "space_group": "Cmcm", "property": "refractive index and optical absorption", "method": {"name": "r²SCAN by independent particles, moved to HSE06's gap, without excitons, local fields, phonons or spin–orbit coupling", "program": "dft", "known_error": "In our tests on 54 crystals with direct gaps over 1.2 eV, it missed the refractive index measured below the gap by 3% on average, while Abbe numbers were about a quarter too high, and absorption near the edge was often only half the measured."}, "notes": ["If p, d or f levels of Hg and Pb form a band edge, spin–orbit coupling mixes them, which can brighten a weak or forbidden transition, though not one that parity forbids, and can shrink the spread between polarisations.", "The remaining notes are on the crystal's structure and ground state.", "Without spin–orbit coupling, the gap in r²SCAN of a compound of Pb, Bi or Po can be far wider than the real one, as it is in PbTe and Bi₂Te₃."], "caution": "Some of these results are doubtful; see the notes after them.", "values": {"refractive_index_at_long_wavelengths": 3.53, "electronic_permittivity": 12.5, "refractive_index_at_589_nm": 2.33, "refractive_index_at_589_nm_by_polarisation": {"along a": 2.38, "along b": 2.82, "along c": 2.21}, "birefringence_at_long_wavelengths": 0.916, "birefringence_at_589_nm": 0.606, "abbe_number": null, "onset_of_direct_absorption_at_1_per_μm_eV": 0.75, "onset_above_band_gap_eV": 0.05, "onset_of_direct_absorption_at_10_per_μm_eV": 1.36, "direct_absorption_at_589_nm_per_μm": 72, "efficiency_of_an_ideal_solar_cell_0.5_μm_thick_by_direct_absorption_percent": 22.3}, "structure": {"cell": {"a": 12.171, "b": 8.558, "c": 7.379}, "sites": [["Cs", "8g", 0.1663, 0.3321, 0.25], ["Hg", "4a", 0, 0, 0], ["Pb", "4c", 0, 0.745, 0.25]], "relaxed_in": "r²SCAN", "starting_structure": "a calculated one from the Open Quantum Materials Database"}, "ground_state": {"method": "r²SCAN", "program": "dft", "energy_above_hull_meV_per_atom": 0, "magnetic_order": "none"}, "notes_on_the_results": {"notes": ["Every transition is moved up by 0.12 eV, which makes the least direct gap 0.71 eV, as in HSE06. That is also its band gap.", "The transition across r²SCAN's least direct gap, at Γ, is weak: its Kane energy 2|p|²/m is 0.46 eV, as a mean over polarisations (1.4 along a, 0.00 along b and 0.00 along c). The first transition at that point whose mean Kane energy is 1 eV or more lies 0.89 eV higher.", "Some polarisation reaches 1 per μm at 0.71 eV, and at 1.17 eV all of them do, a spread of 0.46 eV. By axis, it is first reached at 0.71 eV along a, 1.11 eV along b and 1.17 eV along c.", "Up to 8 eV, the mean ε₂, smoothed by 0.1 eV, has peaks of 24 at 1.8 eV, 3.9 at 4.8 eV and 3.7 at 5.4 eV.", "Light of 589 nm lies above the direct gap, so the index there is the real part of a complex one, which we haven't tested and which can change fast with the wavelength. The mean index doesn't rise from 656 nm to 486, where it is 3.78 and 1.65, so it has no Abbe number.", "Sunlight (AM1.5G) offers 60.3 mA/cm² above the band gap of 0.71 eV, of which a film 500 nm thick on a mirror, with no reflection at its front, absorbs 56.3. With only the radiative loss of a perfect absorber with that gap, a film's efficiency would be 22.3%.", "Spin–orbit coupling, which is left out, widens the least direct gap by 0.11 eV, and may move the onsets by as much.", "The onsets share the error of HSE06's gap. In our tests on 27 semiconductors to which it gave under 1 eV, HSE06 missed the measured gap by 0.2 eV on average."]}, "run_times": {"this_property": ["HSE06 single point with band energies (8 atoms, 60 k-points, bands at 10 k-points): 26 s on 32 vCPUs (AMD EPYC).", "r²SCAN single point with independent-particle optics (8 atoms, 105 k-points, 115 bands, k·p interpolation between the k-points): 1.8 min on 4 vCPUs (Intel Xeon).", "r²SCAN single point with independent-particle optics (8 atoms, 105 k-points, 1 k-point for the optics, 16 empty bands): 35 s on 4 vCPUs (Intel Xeon).", "Together these used 23 vCPU-minutes."]}}